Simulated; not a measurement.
{"guest": "Zr", "face": "IrAl(110)", "about": "Zr in place of Ir, from the face inwards. That bears on whether it gathers at the face of a growing film of IrAl, or is buried in it. The face was cut from the crystal with a = 3.01 Å, with Al and Ir outermost.", "method": "Plane-wave PAW DFT in VASP 6.6.1, with its usual datasets at 450 eV. rev-vdW-DF2 made the structures, from the proposals of the learned potential PET-MAD. RPBE, BEEF-vdW and r²SCAN+rVV10 are single points on those, with all lengths scaled to each one's own lattice. The face is an ideal one, in a small cell with no other defect, and energies are electronic unless they say otherwise. The slab is Al24Ir24, 10.8 Å thick with its lowest 16 atoms held, in a cell of 0.51 nm² by 24.1 Å. Its k-mesh is 3×3 for structures and 5×5 for energies, which are extrapolated from a Gaussian smearing of 0.2 eV, and have a dipole correction. The slab's runs have no spin, and each state was tested for a magnet from one start in rev-vdW-DF2. Against rev-vdW-DF2's, lengths are +0.8% in RPBE, +0.5% in BEEF-vdW, -0.5% in r²SCAN+rVV10. The guest is counted from solid Zr, and the atom that it replaces from solid Ir, which needn't be in equilibrium with this compound.", "search": "One Ir atom was replaced in each of 3 of its planes. At each site, PET-MAD relaxed 32 starts up to 1.5 Å off the site, and DFT the lowest one or two that stayed within 2.4 Å of it and left the other atoms on theirs. Any structure in which whole planes of the film had slid was set aside, even if lower, since these values are for the unfaulted film. The guest may be lower between the atoms, on top of the face, or where a neighbour has filled the site, none of which is sought here, and nor is any barrier.", "known_errors": ["Our check against measurements, mostly quoted ones, had only lone atoms in pure metals, with no halogen and only two on a lattice site. It added the interstitials' zero-point energies. For the deepest H's energy against the enthalpy of solution in the bulk, in 14 cases (H), rev-vdW-DF2 was off by a mean 0.11 eV (24% of their mean size), and by 21% in the changes between them, which met our mark. The first figure is 42% in RPBE, 52% in BEEF-vdW and 23% in r²SCAN+rVV10. For the face's state against the deepest, beside the enthalpy of segregation, in 15 cases (C, S, Si and H), rev-vdW-DF2 was off by a mean 0.29 eV (23% of their mean size), and by 56% in the changes between them, which missed our mark. The first figure is 25% in RPBE, 25% in BEEF-vdW and 30% in r²SCAN+rVV10. Those on a lattice site were off by 0.70 eV (50%) and 0.75 eV (79%), against measurements that we had marked beforehand as weak.", "In random samples, the differences between a case's states and tops moved by a mean 0.01 eV (1% of their mean size) and at most 0.10 eV, in 174 cases, with two more k-points each way in rev-vdW-DF2. Lone atoms' formation energies then moved by a mean 0.01 eV (1% of their mean size) and at most 0.14 eV, in 171 cases. The Bader charges' grid wasn't tested.", "Our DFT code, a second code with its own datasets, differed on the energies between states and tops by a mean 0.02 eV (1% of their mean size) and at most 0.14 eV, in 122 cases, and in r²SCAN+rVV10 by a mean 0.02 eV (1% of their mean size) and at most 0.15 eV, in 122 cases. It didn't repeat the formation energies.", "On lattice sites, a larger slab moved those differences in rev-vdW-DF2 by a mean 0.11 eV (13% of their mean size) and at most 0.53 eV, in 18 cases, and the formation energies by a mean 0.09 eV (5% of their mean size) and at most 0.59 eV, in 20 cases.", "Between the atoms, a larger slab moved those differences in rev-vdW-DF2 by a mean 0.08 eV (4% of their mean size) and at most 0.37 eV, in 9 cases, and the formation energies by a mean 0.05 eV (4% of their mean size) and at most 0.20 eV, in 9 cases.", "With three times the starts, on the same potential, 1 of 119 states and 1 of 15 tops were new or over 0.05 eV lower."], "sites": [{"site_under_the_outermost_atoms_Å": 0.3, "the_guest_lies": "in the site", "formation_energy_eV": {"rev-vdW-DF2": 0.09, "RPBE": 0.2, "BEEF-vdW": 0.32, "r²SCAN+rVV10": 0.12, "range": "0.23 eV, 126% of their mean size", "signs": "agree"}, "energy_over_that_at_4.4_Å_eV": {"rev-vdW-DF2": -2.03, "RPBE": -1.9, "BEEF-vdW": -1.87, "r²SCAN+rVV10": -2.37, "range": "0.50 eV, 24% of their mean size", "signs": "agree"}, "in_rev-vdW-DF2": {"move_off_the_site_Å": 0.33, "height_over_the_clean_face's_outermost_atoms_Å": 0.07, "nearest_neighbours_Å": {"Ir": [2.7, 2.7, 3.11, 3.11], "Al": [2.87, 2.87, 2.91, 2.91, 2.91, 2.91]}, "bader_charge_e": 1.29, "largest_move_of_a_film_atom_Å": 0.33, "it_and_its_neighbours_Å": "Zr 0.00 0.00 0.07; Ir -2.19 1.55 -0.28; Ir 2.19 -1.55 -0.28; Al 1.22 -0.86 -2.38; Al -1.22 0.87 -2.38; Al 0.00 -2.91 0.08; Al -2.74 -0.97 0.08; Al 0.01 2.91 0.08; Al 2.74 0.98 0.08; Ir -1.20 -1.70 -2.24; Ir 1.20 1.70 -2.24"}}, {"site_under_the_outermost_atoms_Å": 2.3, "the_guest_lies": "in the site", "formation_energy_eV": {"rev-vdW-DF2": 0.67, "RPBE": 0.75, "BEEF-vdW": 0.83, "r²SCAN+rVV10": 0.84, "range": "0.17 eV, 22% of their mean size", "signs": "agree"}, "energy_over_that_at_4.4_Å_eV": {"rev-vdW-DF2": -1.46, "RPBE": -1.35, "BEEF-vdW": -1.36, "r²SCAN+rVV10": -1.65, "range": "0.30 eV, 21% of their mean size", "signs": "agree"}, "in_rev-vdW-DF2": {"move_off_the_site_Å": 0.47, "height_over_the_clean_face's_outermost_atoms_Å": -1.87, "nearest_neighbours_Å": {"Ir": [2.61, 2.61, 2.93, 2.93], "Al": [2.79, 2.79, 2.79, 2.79, 2.91, 2.91, 2.94, 2.94]}, "bader_charge_e": 1.34, "largest_move_of_a_film_atom_Å": 0.52, "it_and_its_neighbours_Å": "Zr 0.00 0.00 -1.87; Ir 1.17 1.66 -0.24; Ir -1.17 -1.66 -0.24; Al 0.00 -2.77 -2.25; Al -2.61 -0.93 -2.25; Al 0.00 2.77 -2.25; Al 2.61 0.93 -2.25; Al -1.41 1.00 0.47; Al 1.41 -1.00 0.47; Ir -2.36 1.67 -2.36; Ir 2.36 -1.67 -2.36; Al -1.21 0.86 -4.42; Al 1.21 -0.85 -4.42"}}, {"site_under_the_outermost_atoms_Å": 4.4, "the_guest_lies": "in the site", "formation_energy_eV": {"rev-vdW-DF2": 2.13, "RPBE": 2.1, "BEEF-vdW": 2.19, "r²SCAN+rVV10": 2.49, "range": "0.39 eV, 18% of their mean size", "signs": "agree"}, "in_rev-vdW-DF2": {"move_off_the_site_Å": 0.21, "height_over_the_clean_face's_outermost_atoms_Å": -4.22, "nearest_neighbours_Å": {"Al": [2.77, 2.77, 2.77, 2.77, 2.78, 2.78, 2.83, 2.83], "Ir": [2.78, 2.79, 2.87, 2.87, 3.09, 3.09]}, "bader_charge_e": 1.29, "largest_move_of_a_film_atom_Å": 0.32, "it_and_its_neighbours_Å": "Zr 0.00 0.00 -4.22; Al -0.02 -2.77 -4.36; Al -2.60 -0.95 -4.36; Al 2.60 0.95 -4.36; Al 0.02 2.77 -4.36; Al 1.31 -0.92 -1.95; Al -1.31 0.92 -1.95; Ir 1.19 1.69 -2.35; Ir -1.19 -1.69 -2.35; Al -1.24 0.88 -6.61; Al 1.25 -0.88 -6.61; Ir 2.34 -1.66 -4.40; Ir -2.34 1.66 -4.40; Ir -1.22 -1.72 -6.48; Ir 1.22 1.72 -6.48"}}], "run_times": ["rev-vdW-DF2 single points on a crystal at several volumes in VASP, 3 runs (1 to 2 atoms): 289 to 395 s each on 16 vCPUs (AMD EPYC, Intel Xeon).", "RPBE single points on a crystal at several volumes in VASP, 3 runs (1 to 2 atoms): 24 to 52 s each on 16 vCPUs (AMD EPYC, Intel Xeon).", "BEEF-vdW single points on a crystal at several volumes in VASP, 3 runs (1 to 2 atoms): 226 to 438 s each on 16 vCPUs (AMD EPYC, Intel Xeon).", "r²SCAN+rVV10 single points on a crystal at several volumes in VASP, 3 runs (1 to 2 atoms): 80 to 272 s each on 16 vCPUs (AMD EPYC).", "a search with the learned potential PET-MAD, 4 runs (48 atoms): 29 to 58 s each on 16 vCPUs (AMD EPYC, Intel Xeon).", "rev-vdW-DF2 relaxation of a slab in VASP, with the learned potential PET-MAD choosing the steps, 5 runs (48 atoms): 305 to 588 s each on 16 vCPUs (AMD EPYC).", "rev-vdW-DF2 single point on a slab in VASP, with Bader's charges by critic2, 4 runs (48 atoms): 269 to 486 s each on 16 vCPUs (AMD EPYC, Intel Xeon).", "RPBE, BEEF-vdW and r²SCAN+rVV10 single points on a slab in VASP, 4 runs (48 atoms): 1,014 to 2,240 s each on 16 vCPUs (AMD EPYC).", "rev-vdW-DF2 test for spin in VASP, 4 runs (48 atoms): 632 to 898 s each on 16 vCPUs (AMD EPYC, Intel Xeon)."]}